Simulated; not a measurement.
{"formula": "SrPdZn3", "space_group": "Cmcm", "property": "relaxed structure and formation energy", "method": {"name": "r²SCAN", "program": "dft", "known_error": "On alloys and other crystals with few anions or none in our tests, it missed measured formation enthalpies by 0.05 eV per atom and volumes by 1.5% on average."}, "notes": ["A learned potential took the relaxation's first steps, and DFT finished it. No distortion of lower symmetry was looked for, except any that an order of spins or orbitals brings, so the crystal may be unstable against one.", "The hull is built from a list of measured and predicted phases of these elements, in the same method. Most of those were relaxed by a learned potential and then loosely by DFT, which in a few left the potential's cell as it was.", "In our tests the cohesive energies of 22 transition metals missed by 0.4 eV per atom on average, and a compound carries its elements' errors in proportion.", "The states at the Fermi level are averaged over about 0.1 eV.", "A label such as Zn1 counts that element's sites, in the structure's order.", "Our list of phases has no other structure of this formula, so none was compared."], "values": {"formation_energy_eV_per_atom": -0.404, "energy_above_hull_meV_per_atom": 38, "cohesive_energy_eV_per_atom": 2.47, "band_gap_eV": 0.0, "states_at_fermi_level_per_eV_per_atom": 0.42, "unenhanced_sommerfeld_coefficient_mJ_per_K2_per_mol_of_atoms": 0.99, "density_g_per_cm3": 6.47, "volume_Å3_per_atom": 20.03, "magnetic_order": "none", "dimensions_of_bonding": 3, "is_polar": false, "nearest_neighbours_Å": {"Pd–Zn": 2.54, "Sr–Pd": 3.27}, "neighbours": {"Sr": "4 Pd (2 at 3.27 and 2 at 3.32 Å) and 12 Zn at 3.35 to 3.46 Å", "Pd": "5 Zn (1 at 2.54 and 4 at 2.56 Å) and 4 Sr (2 at 3.27 and 2 at 3.32 Å)", "Zn1": "1 Pd at 2.54 Å, 4 Zn at 2.60 Å and 4 Sr (2 at 3.35 and 2 at 3.46 Å)", "Zn2": "2 Pd at 2.56 Å, 6 Zn at 2.60 to 3.43 Å and 4 Sr (2 at 3.40 and 2 at 3.42 Å)"}, "lowest_mixture_of_other_formulas": [{"formula": "SrZn5", "space_group": "Pnma", "share_of_atoms": 0.4, "formation_energy_eV_per_atom": -0.26, "structure_is_from": "the Materials Project"}, {"formula": "SrPd2Zn3", "space_group": "P6/mmm", "share_of_atoms": 0.4, "formation_energy_eV_per_atom": -0.561, "structure_is_by_analogy": true}, {"formula": "SrPdZn", "space_group": "P6_3/mmc", "share_of_atoms": 0.2, "formation_energy_eV_per_atom": -0.573, "structure_is_from": "Alexandria"}], "energy_above_that_mixture_meV_per_atom": 38}, "structure": {"cell": {"a": 6.22, "b": 10.438, "c": 6.169}, "sites": [["Sr", "4c", 0, 0.2397, 0.25], ["Pd", "4c", 0, 0.6429, 0.25], ["Zn", "4c", 0, 0.8859, 0.25], ["Zn", "8e", 0.2758, 0, 0]], "relaxed_in": "r²SCAN", "before_relaxation": {"source": "a calculated one from the Alexandria database", "space_group": "Cmcm", "cell": {"a": 6.345, "b": 10.496, "c": 6.232}, "sites": [["Sr", "4c", 0, 0.2384, 0.25], ["Pd", "4c", 0, 0.6449, 0.25], ["Zn", "4c", 0, 0.8878, 0.25], ["Zn", "8e", 0.2777, 0, 0]]}}, "notes_on_the_results": {"notes": ["The formation energy is relative to fcc Sr (ferromagnetic in r²SCAN, unlike the real metal; the moments lower it by about 8 meV per atom), fcc Pd (ferromagnetic in r²SCAN, unlike the real metal; the moments lower it by about 10 meV per atom) and hcp Zn.", "No lower state came from starting with parallel spins."]}, "run_times": {"relaxation_and_ground_state": ["The learned potential PET-MAD, first guess at the structure, which DFT may not use (10 atoms): 12 s on 4 vCPUs (AMD EPYC).", "r²SCAN single point, 5 runs (10 atoms): from 7 s (180 k-points, light settings) to 82 s (180 k-points, spin-polarised, light settings) on 4 vCPUs, summing to 2.9 min.", "r²SCAN relaxation (10 atoms, 180 k-points, 7 steps): 48 s on 16 vCPUs (AMD EPYC).", "r²SCAN single point with band energies (10 atoms, 240 k-points, bands at 179 k-points): 14 s on 16 vCPUs (AMD EPYC).", "Together these used 29 vCPU-minutes."]}}